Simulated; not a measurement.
{"formula": "Sc2NiGa2", "space_group": "Amm2", "property": "relaxed structure and formation energy", "method": {"name": "r²SCAN", "program": "dft", "known_error": "On alloys and other crystals with few anions or none in our tests, it missed measured formation enthalpies by 0.05 eV per atom and volumes by 1.5% on average. Its competing phases and elements may have used any of our builds. Put on one zero, their energies agreed within 0.13 meV per atom in nine of ten, but about one magnetic run in fifty ended in another state."}, "notes": ["A learned potential took the relaxation's first steps, and DFT finished it. No distortion of lower symmetry was looked for, except any that an order of spins or orbitals brings, so the crystal may be unstable against one.", "The hull is built from a list of measured and predicted phases of these elements, in the same method. Most of those were relaxed by a learned potential and then loosely by DFT, which in a few left the potential's cell as it was.", "In our tests the cohesive energies of 22 transition metals missed by 0.4 eV per atom on average, and a compound carries its elements' errors in proportion.", "The states at the Fermi level are averaged over about 0.1 eV.", "A label such as Sc1 counts that element's sites, in the structure's order.", "The formation energy is relative to hcp Sc (ferromagnetic in r²SCAN, unlike the real metal; the moments lower that metal by about 40 meV per Sc atom), ferromagnetic fcc Ni and α-Ga.", "Our list of phases has no other structure of this formula, so none was compared."], "values": {"formation_energy_eV_per_atom": -0.63, "energy_above_hull_meV_per_atom": 55, "cohesive_energy_eV_per_atom": 4.31, "band_gap_eV": 0.0, "states_at_fermi_level_per_eV_per_atom": 0.58, "unenhanced_sommerfeld_coefficient_mJ_per_K2_per_mol_of_atoms": 1.36, "density_g_per_cm3": 5.61, "volume_Å3_per_atom": 17.05, "magnetic_order": "none", "dimensions_of_bonding": 3, "is_polar": true, "nearest_neighbours_Å": {"Ni–Ga": 2.42, "Sc–Ni": 2.71, "Sc–Ga": 2.77}, "neighbours": {"Sc1": "6 Ga (2 at 2.77 and 4 at 3.02 Å), 4 Ni at 2.82 Å and 3 Sc (1 at 3.18 and 2 at 3.23 Å)", "Sc2": "2 Ni at 2.71 Å, 8 Ga (4 at 2.79 and 4 at 3.13 Å) and 3 Sc (1 at 3.18 and 2 at 3.23 Å)", "Ni": "3 Ga (2 at 2.42 and 1 at 2.48 Å) and 6 Sc (2 at 2.71 and 4 at 2.82 Å)", "Ga1": "1 Ni at 2.48 Å, 1 Ga at 2.63 Å (Ni–Ga–Ga 180°) and 8 Sc (4 at 3.02 and 4 at 3.13 Å)", "Ga2": "2 Ni at 2.42 Å, 1 Ga at 2.63 Å and 6 Sc (2 at 2.77 and 4 at 2.79 Å)"}, "shortest_distances_of_other_pairs_Å": {"Ni–Ni": 3.23}, "lowest_mixture_of_other_formulas": [{"formula": "Sc11Ni4Ga9", "space_group": "Cmmm", "share_of_atoms": 0.533, "formation_energy_eV_per_atom": -0.674, "structure_is_from": "Alexandria"}, {"formula": "ScNiGa", "space_group": "Pnma", "share_of_atoms": 0.267, "formation_energy_eV_per_atom": -0.68, "structure_is_by_analogy": true}, {"formula": "Sc3NiGa5", "space_group": "P-62m", "share_of_atoms": 0.2, "formation_energy_eV_per_atom": -0.721, "structure_is_by_analogy": true}], "energy_above_that_mixture_meV_per_atom": 55}, "structure": {"cell": {"a": 3.229, "b": 4.152, "c": 12.712}, "sites": [["Sc", "2a", 0, 0, 0], ["Sc", "2a", 0, 0, 0.2499], ["Ni", "2b", 0.5, 0, 0.4211], ["Ga", "2b", 0.5, 0, 0.6165], ["Ga", "2b", 0.5, 0, 0.8233]], "relaxed_in": "r²SCAN", "before_relaxation": {"source": "a calculated one from the Alexandria database", "space_group": "Amm2", "cell": {"a": 3.263, "b": 4.167, "c": 12.832}, "sites": [["Sc", "2a", 0, 0, 0], ["Sc", "2a", 0, 0, 0.2511], ["Ni", "2b", 0.5, 0, 0.423], ["Ga", "2b", 0.5, 0, 0.6176], ["Ga", "2b", 0.5, 0, 0.8233]]}}, "notes_on_the_results": {"notes": ["The relaxed crystal is itself among the listed phases, one from Alexandria.", "No lower state came from starting with parallel or opposed spins."]}, "run_times": {"relaxation_and_ground_state": ["The learned potential PET-OMat, first guess at the structure, which DFT may not use (5 atoms): 7 s on 4 vCPUs (AMD EPYC).", "r²SCAN single point, 9 runs: from 11 s (5 atoms, 384 k-points, light settings) to 30 s (10 atoms, 192 k-points, spin-polarised, light settings) on 4 vCPUs (AMD EPYC), summing to 2.8 min.", "r²SCAN single point, 2 runs (10 atoms, 192 k-points, spin-polarised, light settings): 11 to 13 s each on 16 vCPUs (AMD EPYC).", "r²SCAN relaxation (5 atoms, 432 k-points, 6 steps): 20 s on 4 vCPUs (AMD EPYC).", "r²SCAN single point with band energies (5 atoms, 480 k-points, bands at 415 k-points): 26 s on 4 vCPUs (AMD EPYC).", "Together these used 21 vCPU-minutes."]}}